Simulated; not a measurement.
{"material": "amorphous Ho₀.₆Hf₀.₄O₁.₇ on GaN", "family": "amorphous insulators on GaN and silicon carbide", "design": {"channel": "GaN", "host": "Ho", "guest": "Hf", "share": 0.4, "nitrogen": 0}, "what": "one periodic stack of amorphous Ho₀.₆Hf₀.₄O₁.₇ and GaN(0001), with two interfaces", "formula": "Ga120Hf16Ho24H18N120O77", "method": "Quenched from the melt with the learned potential PET-MAD, and partly relaxed in r²SCAN (our DFT code) with the channel's inner planes held. The barriers use this stack's line-up, HSE06 edges for the channel, and dielectric-dependent PBE0 edges for the vibrating glass. The channel is two mirrored halves, whose backs are capped with hydrogen and face each other across a gap.", "check_against_measurements": {"summary": "Barriers for holes were compared with 18 photoemission values from three groups, mostly of simple oxides on GaN. A change of insulator within one group's values was 0.63 eV off, against 1.03 eV for predicting no change, but among the metal oxides alone it was hardly better than predicting no change. Barriers for electrons failed the same check (1.6 eV off, no better than no change), and oxynitrides, the interface's own dipole and the other properties are unchecked.", "properties": {"barrier for holes": {"bar": "missed, with an error in a change of 0.63 eV, where 0.5 was allowed and predicting no change gives 1.03", "least_change_taken_as_resolved": "0.65 eV"}}, "failed": {"barrier for electrons": "an error in a change of 1.63 eV, against a bar of 0.50 and 1.60 for predicting no change"}}, "known_limit": "Against 12 measured cases on GaN and SiC, ten of this method's conduction edges were within about 0.8 eV, as often high as low. MgO's was about 3 eV too low, and that of an oxide of Al and Ti 1.5 eV too high. So a change in the barrier for electrons between insulators was no better than predicting none. Where our DFT code holds a lanthanide's 4f shell in the core, it uses pslibrary's PAW files with an added f projector. That projector was set by agreement with VASP, so a repeat in VASP isn't wholly independent.", "caveats": ["The learned potential treated Ho as Y. DFT has Ho with its 4f shell in the core, so the edges leave out any 4f levels.", "By our own rule, a cell is partly crystallised if its cations' strongest Bragg peak is over half a perfect crystal's. Glassy ones have 0.15 to 0.4 of it, and some lie between.", "The hybrid's gaps of these glasses can miss those of real films by about 2 eV either way. Silica's is 9.9 eV against a measured 8.9 (Afanas'ev and Stesmans, 2000), and MgO's barriers on GaN are 2.3 eV for holes and 0.1 for electrons, against a measured 1.2 and 2.8 (Supardan and colleagues, 2019)."], "quench_ps": 13.8, "partly_crystallised": false, "strongest_bragg_peak_of_the_cations": 0.297, "barriers_ev": {"electrons": 1.336, "holes": 1.527}, "r2scan_gap_at_one_k_point_ev": 2.429, "largest_force_left_ev_angstrom": 0.22, "structure_from_learned_potential": {"lattice_angstrom": [[9.567, 5.524, 0.0], [-9.567, 5.524, 0.0], [0.0, 0.0, 45.509]], "sites_fractional": [["Ga", 1.0, 0.5, 0.6166], ["Ga", 0.1694, 0.8334, 0.6147], ["Ga", 0.0046, 0.0084, 0.6158], ["Ga", 0.1694, 0.3348, 0.6165], ["Ga", 0.3343, 0.6667, 0.6166], ["Ga", 0.3342, 0.1678, 0.6174], ["Ga", 0.4996, 0.4969, 0.6189], ["Ga", 0.6706, 0.8379, 0.6152], ["Ga", 0.5022, 0.0029, 0.6162], ["Ga", 0.6643, 0.3304, 0.6161], ["Ga", 0.8289, 0.6617, 0.6156], ["Ga", 0.8372, 0.171, 0.6169], ["N", 0.1676, 0.666, 0.6022], ["N", 0.3353, 0.0022, 0.6025], ["N", 0.1715, 0.1705, 0.6018], ["N", 0.3355, 0.5016, 0.6029], ["N", 0.5002, 0.8348, 0.6025], ["N", 0.4993, 0.3331, 0.6026], ["N", 0.6645, 0.6666, 0.6027], ["N", 0.837, 0.0038, 0.602], ["N", 0.6681, 0.1662, 0.6021], ["N", 0.832, 0.4967, 0.602], ["N", 0.0001, 0.8348, 0.6034], ["N", 0.0031, 0.335, 0.6024], ["Ga", 0.1667, 0.6659, 0.5594], ["Ga", 0.334, 0.0011, 0.5595], ["Ga", 0.1678, 0.1675, 0.5593], ["Ga", 0.334, 0.5002, 0.56], ["Ga", 0.4997, 0.8335, 0.5595], ["Ga", 0.4998, 0.3336, 0.5599], ["Ga", 0.6656, 0.666, 0.5598], ["Ga", 0.834, 0.0009, 0.5593], ["Ga", 0.6671, 0.1667, 0.5595], ["Ga", 0.8332, 0.4991, 0.5594], ["Ga", 0.9998, 0.8336, 0.5598], ["Ga", 0.0005, 0.3334, 0.5597], ["N", 0.0, 0.5, 0.5454], ["N", 0.1667, 0.8333, 0.5454], ["N", 0.0, 0.0, 0.5454], ["N", 0.1667, 0.3333, 0.5454], ["N", 0.3333, 0.6667, 0.5454], ["N", 0.3333, 0.1667, 0.5454], ["N", 0.5, 0.5, 0.5454], ["N", 0.6667, 0.8333, 0.5454], ["N", 0.5, 0.0, 0.5454], ["N", 0.6667, 0.3333, 0.5454], ["N", 0.8333, 0.6667, 0.5454], ["N", 0.8333, 0.1667, 0.5454], ["Ga", 0.0, 0.5, 0.5024], ["Ga", 0.1667, 0.8333, 0.5024], ["Ga", 0.0, 0.0, 0.5024], ["Ga", 0.1667, 0.3333, 0.5024], ["Ga", 0.3333, 0.6667, 0.5024], ["Ga", 0.3333, 0.1667, 0.5024], ["Ga", 0.5, 0.5, 0.5024], ["Ga", 0.6667, 0.8333, 0.5024], ["Ga", 0.5, 0.0, 0.5024], ["Ga", 0.6667, 0.3333, 0.5024], ["Ga", 0.8333, 0.6667, 0.5024], ["Ga", 0.8333, 0.1667, 0.5024], ["N", 0.1667, 0.6667, 0.4883], ["N", 0.3333, 1.0, 0.4883], ["N", 0.1667, 0.1667, 0.4883], ["N", 0.3333, 0.5, 0.4883], ["N", 0.5, 0.8333, 0.4883], ["N", 0.5, 0.3333, 0.4883], ["N", 0.6667, 0.6667, 0.4883], ["N", 0.8333, 1.0, 0.4883], ["N", 0.6667, 0.1667, 0.4883], ["N", 0.8333, 0.5, 0.4883], ["N", 0.0, 0.8333, 0.4883], ["N", 1.0, 0.3333, 0.4883], ["Ga", 0.1667, 0.6667, 0.4453], ["Ga", 0.3333, 1.0, 0.4453], ["Ga", 0.1667, 0.1667, 0.4453], ["Ga", 0.3333, 0.5, 0.4453], ["Ga", 0.5, 0.8333, 0.4453], ["Ga", 0.5, 0.3333, 0.4453], ["Ga", 0.6667, 0.6667, 0.4453], ["Ga", 0.8333, 1.0, 0.4453], ["Ga", 0.6667, 0.1667, 0.4453], ["Ga", 0.8333, 0.5, 0.4453], ["Ga", 0.0, 0.8333, 0.4453], ["Ga", 1.0, 0.3333, 0.4453], ["N", 0.0, 0.5, 0.4313], ["N", 0.1667, 0.8333, 0.4313], ["N", 0.0, 0.0, 0.4313], ["N", 0.1667, 0.3333, 0.4313], ["N", 0.3333, 0.6667, 0.4313], ["N", 0.3333, 0.1667, 0.4313], ["N", 0.5, 0.5, 0.4313], ["N", 0.6667, 0.8333, 0.4313], ["N", 0.5, 0.0, 0.4313], ["N", 0.6667, 0.3333, 0.4313], ["N", 0.8333, 0.6667, 0.4313], ["N", 0.8333, 0.1667, 0.4313], ["Ga", 0.0, 0.5, 0.3883], ["Ga", 0.1667, 0.8333, 0.3883], ["Ga", 0.0, 0.0, 0.3883], ["Ga", 0.1667, 0.3333, 0.3883], ["Ga", 0.3333, 0.6667, 0.3883], ["Ga", 0.3333, 0.1667, 0.3883], ["Ga", 0.5, 0.5, 0.3883], ["Ga", 0.6667, 0.8333, 0.3883], ["Ga", 0.5, 0.0, 0.3883], ["Ga", 0.6667, 0.3333, 0.3883], ["Ga", 0.8333, 0.6667, 0.3883], ["Ga", 0.8333, 0.1667, 0.3883], ["N", 0.1667, 0.6667, 0.3742], ["N", 0.3333, 1.0, 0.3742], ["N", 0.1667, 0.1667, 0.3742], ["N", 0.3333, 0.5, 0.3742], ["N", 0.5, 0.8333, 0.3742], ["N", 0.5, 0.3333, 0.3742], ["N", 0.6667, 0.6667, 0.3742], ["N", 0.8333, 1.0, 0.3742], ["N", 0.6667, 0.1667, 0.3742], ["N", 0.8333, 0.5, 0.3742], ["N", 0.0, 0.8333, 0.3742], ["N", 1.0, 0.3333, 0.3742], ["H", 0.3333, 1.0, 0.3518], ["H", 0.1667, 0.1667, 0.3518], ["H", 0.3333, 0.5, 0.3518], ["H", 0.5, 0.8333, 0.3518], ["H", 0.6667, 0.6667, 0.3518], ["H", 0.6667, 0.1667, 0.3518], ["H", 0.8333, 0.5, 0.3518], ["H", 0.0, 0.8333, 0.3518], ["H", 1.0, 0.3333, 0.3518], ["Ga", 0.998, 0.4967, 0.9972], ["Ga", 0.1655, 0.828, 0.0007], ["Ga", 0.999, 0.9967, 0.0019], ["Ga", 0.1671, 0.3332, 0.0015], ["Ga", 0.3348, 0.6678, 0.0005], ["Ga", 0.3284, 0.1613, 0.0007], ["Ga", 0.4956, 0.5013, 0.9985], ["Ga", 0.6646, 0.8322, 0.0009], ["Ga", 0.5024, 0.999, 0.9991], ["Ga", 0.6644, 0.3323, 0.9994], ["Ga", 0.8359, 0.6635, 0.9992], ["Ga", 0.8339, 0.1652, 0.0004], ["N", 0.1647, 0.6614, 0.0135], ["N", 0.3345, 0.9972, 0.0136], ["N", 0.1647, 0.1649, 0.0148], ["N", 0.3327, 0.5007, 0.0147], ["N", 0.4998, 0.8333, 0.0148], ["N", 0.4958, 0.3326, 0.0129], ["N", 0.667, 0.6639, 0.0127], ["N", 0.8323, 0.9979, 0.0144], ["N", 0.6668, 0.1666, 0.0137], ["N", 0.8322, 0.497, 0.0134], ["N", 0.999, 0.8299, 0.0147], ["N", 0.9993, 0.3332, 0.0138], ["Ga", 0.1661, 0.6652, 0.0566], ["Ga", 0.3339, 0.9994, 0.0568], ["Ga", 0.1667, 0.1667, 0.0575], ["Ga", 0.3339, 0.5004, 0.0572], ["Ga", 0.4998, 0.8336, 0.0573], ["Ga", 0.4998, 0.3337, 0.0564], ["Ga", 0.6669, 0.6659, 0.0564], ["Ga", 0.8331, 0.9999, 0.0573], ["Ga", 0.6666, 0.1667, 0.0567], ["Ga", 0.8336, 0.4995, 0.0564], ["Ga", 0.9996, 0.8324, 0.0573], ["Ga", 0.9997, 0.3341, 0.0567], ["N", 0.0, 0.5, 0.0711], ["N", 0.1667, 0.8333, 0.0711], ["N", 0.0, 0.0, 0.0711], ["N", 0.1667, 0.3333, 0.0711], ["N", 0.3333, 0.6667, 0.0711], ["N", 0.3333, 0.1667, 0.0711], ["N", 0.5, 0.5, 0.0711], ["N", 0.6667, 0.8333, 0.0711], ["N", 0.5, 0.0, 0.0711], ["N", 0.6667, 0.3333, 0.0711], ["N", 0.8333, 0.6667, 0.0711], ["N", 0.8333, 0.1667, 0.0711], ["Ga", 0.0, 0.5, 0.1141], ["Ga", 0.1667, 0.8333, 0.1141], ["Ga", 0.0, 0.0, 0.1141], ["Ga", 0.1667, 0.3333, 0.1141], ["Ga", 0.3333, 0.6667, 0.1141], ["Ga", 0.3333, 0.1667, 0.1141], ["Ga", 0.5, 0.5, 0.1141], ["Ga", 0.6667, 0.8333, 0.1141], ["Ga", 0.5, 0.0, 0.1141], ["Ga", 0.6667, 0.3333, 0.1141], ["Ga", 0.8333, 0.6667, 0.1141], ["Ga", 0.8333, 0.1667, 0.1141], ["N", 0.1667, 0.6667, 0.1282], ["N", 0.3333, 1.0, 0.1282], ["N", 0.1667, 0.1667, 0.1282], ["N", 0.3333, 0.5, 0.1282], ["N", 0.5, 0.8333, 0.1282], ["N", 0.5, 0.3333, 0.1282], ["N", 0.6667, 0.6667, 0.1282], ["N", 0.8333, 1.0, 0.1282], ["N", 0.6667, 0.1667, 0.1282], ["N", 0.8333, 0.5, 0.1282], ["N", 0.0, 0.8333, 0.1282], ["N", 1.0, 0.3333, 0.1282], ["Ga", 0.1667, 0.6667, 0.1712], ["Ga", 0.3333, 1.0, 0.1712], ["Ga", 0.1667, 0.1667, 0.1712], ["Ga", 0.3333, 0.5, 0.1712], ["Ga", 0.5, 0.8333, 0.1712], ["Ga", 0.5, 0.3333, 0.1712], ["Ga", 0.6667, 0.6667, 0.1712], ["Ga", 0.8333, 1.0, 0.1712], ["Ga", 0.6667, 0.1667, 0.1712], ["Ga", 0.8333, 0.5, 0.1712], ["Ga", 0.0, 0.8333, 0.1712], ["Ga", 1.0, 0.3333, 0.1712], ["N", 0.0, 0.5, 0.1853], ["N", 0.1667, 0.8333, 0.1853], ["N", 0.0, 0.0, 0.1853], ["N", 0.1667, 0.3333, 0.1853], ["N", 0.3333, 0.6667, 0.1853], ["N", 0.3333, 0.1667, 0.1853], ["N", 0.5, 0.5, 0.1853], ["N", 0.6667, 0.8333, 0.1853], ["N", 0.5, 0.0, 0.1853], ["N", 0.6667, 0.3333, 0.1853], ["N", 0.8333, 0.6667, 0.1853], ["N", 0.8333, 0.1667, 0.1853], ["Ga", 0.0, 0.5, 0.2283], ["Ga", 0.1667, 0.8333, 0.2283], ["Ga", 0.0, 0.0, 0.2283], ["Ga", 0.1667, 0.3333, 0.2283], ["Ga", 0.3333, 0.6667, 0.2283], ["Ga", 0.3333, 0.1667, 0.2283], ["Ga", 0.5, 0.5, 0.2283], ["Ga", 0.6667, 0.8333, 0.2283], ["Ga", 0.5, 0.0, 0.2283], ["Ga", 0.6667, 0.3333, 0.2283], ["Ga", 0.8333, 0.6667, 0.2283], ["Ga", 0.8333, 0.1667, 0.2283], ["N", 0.1667, 0.6667, 0.2423], ["N", 0.3333, 1.0, 0.2423], ["N", 0.1667, 0.1667, 0.2423], ["N", 0.3333, 0.5, 0.2423], ["N", 0.5, 0.8333, 0.2423], ["N", 0.5, 0.3333, 0.2423], ["N", 0.6667, 0.6667, 0.2423], ["N", 0.8333, 1.0, 0.2423], ["N", 0.6667, 0.1667, 0.2423], ["N", 0.8333, 0.5, 0.2423], ["N", 0.0, 0.8333, 0.2423], ["N", 1.0, 0.3333, 0.2423], ["H", 0.3333, 1.0, 0.2648], ["H", 0.1667, 0.1667, 0.2648], ["H", 0.3333, 0.5, 0.2648], ["H", 0.5, 0.8333, 0.2648], ["H", 0.6667, 0.6667, 0.2648], ["H", 0.6667, 0.1667, 0.2648], ["H", 0.8333, 0.5, 0.2648], ["H", 0.0, 0.8333, 0.2648], ["H", 1.0, 0.3333, 0.2648], ["Ho", 0.8532, 0.8443, 0.7401], ["O", 0.1971, 0.01, 0.8161], ["O", 0.8515, 0.16, 0.8968], ["O", 0.4961, 0.4967, 0.6589], ["Hf", 0.2252, 0.0184, 0.7441], ["Ho", 0.0275, 0.1332, 0.8071], ["O", 0.2907, 0.0644, 0.9027], ["O", 0.5258, 0.9948, 0.9586], ["Ho", 0.2398, 0.3706, 0.7601], ["O", 0.3324, 0.166, 0.6587], ["O", 0.01, 0.9758, 0.9081], ["O", 0.7864, 0.6097, 0.8998], ["O", 0.9221, 0.5572, 0.7826], ["O", 0.5905, 0.29, 0.8994], ["Hf", 0.4548, 0.1041, 0.8764], ["O", 0.4914, 0.4154, 0.7685], ["O", 0.3371, 0.6748, 0.6581], ["O", 0.353, 0.0027, 0.7098], ["O", 0.6397, 0.1397, 0.7075], ["Ho", 0.0059, 0.1769, 0.933], ["O", 0.1716, 0.3377, 0.9608], ["O", 0.3606, 0.3977, 0.9052], ["O", 0.1737, 0.329, 0.6574], ["O", 0.0604, 0.85, 0.7615], ["O", 0.1701, 0.4984, 0.8517], ["O", 0.4004, 0.0949, 0.772], ["O", 0.3737, 0.532, 0.7222], ["Hf", 0.3704, 0.2157, 0.8034], ["O", 0.6286, 0.372, 0.7117], ["Hf", 0.4989, 0.1962, 0.6867], ["Ho", 0.227, 0.7081, 0.8735], ["O", 0.8257, 0.5926, 0.8371], ["O", 0.0316, 0.0297, 0.6563], ["O", 0.4668, 0.4946, 0.9578], ["Ho", 0.6787, 0.9858, 0.8685], ["O", 0.2192, 0.6779, 0.7102], ["O", 0.0326, 0.3022, 0.7813], ["Hf", 0.1608, 0.9701, 0.9372], ["O", 0.7729, 0.7269, 0.7848], ["O", 0.6122, 0.7939, 0.8418], ["O", 0.8318, 0.169, 0.6569], ["O", 0.6457, 0.3215, 0.9589], ["O", 0.496, 0.8424, 0.7057], ["Ho", 0.8242, 0.4802, 0.6844], ["Hf", 0.3734, 0.7044, 0.7429], ["Hf", 0.1769, 0.1843, 0.6845], ["O", 0.6689, 0.8312, 0.9022], ["O", 0.9974, 0.4957, 0.6568], ["Hf", 0.3345, 0.8395, 0.6812], ["O", 0.3651, 0.6774, 0.9046], ["O", 0.9567, 0.4304, 0.718], ["O", 0.5732, 0.4856, 0.8542], ["O", 0.8522, 0.668, 0.9578], ["O", 0.3567, 0.2534, 0.712], ["O", 0.3713, 0.9176, 0.8558], ["Ho", 0.6903, 0.8795, 0.7992], ["O", 0.3047, 0.1413, 0.9594], ["Ho", 0.9006, 0.2132, 0.7396], ["Ho", 0.7051, 0.5071, 0.7942], ["Ho", 0.0486, 0.6434, 0.7427], ["O", 0.8076, 0.0079, 0.7142], ["Ho", 0.728, 0.7071, 0.8626], ["O", 0.6445, 0.1818, 0.8561], ["O", 0.6715, 0.8579, 0.6558], ["O", 0.6469, 0.3127, 0.6564], ["O", 0.5896, 0.293, 0.8105], ["O", 0.3655, 0.1994, 0.8508], ["O", 0.815, 0.0894, 0.8265], ["O", 0.1536, 0.8212, 0.9604], ["O", 0.111, 0.2815, 0.716], ["Ho", 0.9872, 0.7821, 0.809], ["Hf", 0.7128, 0.1944, 0.8122], ["O", 0.2839, 0.3365, 0.8104], ["Ho", 0.3292, 0.9043, 0.807], ["Hf", 0.6956, 0.0233, 0.6819], ["Ho", 0.0011, 0.834, 0.6751], ["O", 0.8311, 0.6517, 0.6556], ["O", 0.5545, 0.8253, 0.7614], ["Hf", 0.5192, 0.455, 0.7262], ["O", 0.543, 0.0005, 0.9035], ["O", 0.1456, 0.7179, 0.8243], ["Hf", 0.9937, 0.3311, 0.8726], ["O", 0.9307, 0.6882, 0.7122], ["O", 0.359, 0.6769, 0.9597], ["Ho", 0.8101, 0.8109, 0.9332], ["O", 0.9311, 0.8963, 0.841], ["O", 0.8814, 0.3676, 0.8368], ["O", 0.0998, 0.7508, 0.904], ["O", 0.5562, 0.9965, 0.8039], ["Ho", 0.0685, 0.5024, 0.8078], ["O", 0.1796, 0.8323, 0.656], ["O", 0.8928, 0.4418, 0.8934], ["Ho", 0.5398, 0.028, 0.7492], ["Ho", 0.4701, 0.3236, 0.9348], ["Ho", 0.1323, 0.4662, 0.6869], ["Hf", 0.9431, 0.5985, 0.9267], ["Ho", 0.5348, 0.6758, 0.6812], ["O", 0.2034, 0.1579, 0.7689], ["Ho", 0.3438, 0.4063, 0.8574], ["O", 0.0938, 0.2161, 0.858], ["O", 0.3039, 0.835, 0.7587], ["O", 0.6592, 0.8302, 0.9599], ["Ho", 0.1258, 0.0375, 0.866], ["O", 0.9862, 0.4979, 0.9568], ["O", 0.0022, 0.9918, 0.9608], ["Hf", 0.5122, 0.8341, 0.9329], ["O", 0.6587, 0.6562, 0.7184], ["O", 0.2302, 0.5659, 0.7707], ["O", 0.1119, 0.3906, 0.9086], ["O", 0.8856, 0.0085, 0.7721], ["Hf", 0.7342, 0.4242, 0.8663], ["O", 0.7352, 0.2001, 0.7683], ["O", 0.4986, 0.0053, 0.6582], ["Hf", 0.2974, 0.4981, 0.933], ["O", 0.0855, 0.0013, 0.7117], ["O", 0.8419, 0.1633, 0.9596], ["Ho", 0.6956, 0.1892, 0.9322]]}, "structure_after_r2scan": {"lattice_angstrom": [[9.567, 5.524, 0.0], [-9.567, 5.524, 0.0], [0.0, 0.0, 45.509]], "sites_fractional": [["Ga", 0.9997, 0.4986, 0.6172], ["Ga", 0.1689, 0.8326, 0.6152], ["Ga", 0.004, 0.007, 0.6164], ["Ga", 0.1691, 0.3338, 0.6172], ["Ga", 0.3337, 0.6658, 0.617], ["Ga", 0.3339, 0.1668, 0.618], ["Ga", 0.4998, 0.4968, 0.6192], ["Ga", 0.6699, 0.8368, 0.6158], ["Ga", 0.5017, 0.0019, 0.6167], ["Ga", 0.6638, 0.3292, 0.6167], ["Ga", 0.8292, 0.6609, 0.6159], ["Ga", 0.8361, 0.1694, 0.6174], ["N", 0.1671, 0.6653, 0.6026], ["N", 0.335, 0.0014, 0.6028], ["N", 0.1711, 0.1696, 0.6024], ["N", 0.335, 0.5007, 0.6034], ["N", 0.4999, 0.8341, 0.6029], ["N", 0.4991, 0.3324, 0.603], ["N", 0.665, 0.6665, 0.603], ["N", 0.8365, 0.0027, 0.6025], ["N", 0.6676, 0.1653, 0.6025], ["N", 0.8319, 0.4955, 0.6024], ["N", 0.0001, 0.8341, 0.6036], ["N", 0.0027, 0.3337, 0.6029], ["Ga", 0.1667, 0.6659, 0.5596], ["Ga", 0.3341, 0.0011, 0.5597], ["Ga", 0.1678, 0.1676, 0.5596], ["Ga", 0.3338, 0.5, 0.5602], ["Ga", 0.4997, 0.8334, 0.5598], ["Ga", 0.4997, 0.3335, 0.5601], ["Ga", 0.6658, 0.6661, 0.56], ["Ga", 0.8339, 0.0007, 0.5596], ["Ga", 0.667, 0.1666, 0.5597], ["Ga", 0.8331, 0.499, 0.5596], ["Ga", 0.9997, 0.8336, 0.5599], ["Ga", 0.0005, 0.3333, 0.56], ["N", 0.0, 0.5, 0.5454], ["N", 0.1667, 0.8333, 0.5454], ["N", 0.0, 0.0, 0.5454], ["N", 0.1667, 0.3333, 0.5454], ["N", 0.3333, 0.6667, 0.5454], ["N", 0.3333, 0.1667, 0.5454], ["N", 0.5, 0.5, 0.5454], ["N", 0.6667, 0.8333, 0.5454], ["N", 0.5, 0.0, 0.5454], ["N", 0.6667, 0.3333, 0.5454], ["N", 0.8333, 0.6667, 0.5454], ["N", 0.8333, 0.1667, 0.5454], ["Ga", 0.0, 0.5, 0.5024], ["Ga", 0.1667, 0.8333, 0.5024], ["Ga", 0.0, 0.0, 0.5024], ["Ga", 0.1667, 0.3333, 0.5024], ["Ga", 0.3333, 0.6667, 0.5024], ["Ga", 0.3333, 0.1667, 0.5024], ["Ga", 0.5, 0.5, 0.5024], ["Ga", 0.6667, 0.8333, 0.5024], ["Ga", 0.5, 0.0, 0.5024], ["Ga", 0.6667, 0.3333, 0.5024], ["Ga", 0.8333, 0.6667, 0.5024], ["Ga", 0.8333, 0.1667, 0.5024], ["N", 0.1667, 0.6667, 0.4883], ["N", 0.3333, 1.0, 0.4883], ["N", 0.1667, 0.1667, 0.4883], ["N", 0.3333, 0.5, 0.4883], ["N", 0.5, 0.8333, 0.4883], ["N", 0.5, 0.3333, 0.4883], ["N", 0.6667, 0.6667, 0.4883], ["N", 0.8333, 1.0, 0.4883], ["N", 0.6667, 0.1667, 0.4883], ["N", 0.8333, 0.5, 0.4883], ["N", 0.0, 0.8333, 0.4883], ["N", 1.0, 0.3333, 0.4883], ["Ga", 0.1667, 0.6667, 0.4453], ["Ga", 0.3333, 1.0, 0.4453], ["Ga", 0.1667, 0.1667, 0.4453], ["Ga", 0.3333, 0.5, 0.4453], ["Ga", 0.5, 0.8333, 0.4453], ["Ga", 0.5, 0.3333, 0.4453], ["Ga", 0.6667, 0.6667, 0.4453], ["Ga", 0.8333, 1.0, 0.4453], ["Ga", 0.6667, 0.1667, 0.4453], ["Ga", 0.8333, 0.5, 0.4453], ["Ga", 0.0, 0.8333, 0.4453], ["Ga", 1.0, 0.3333, 0.4453], ["N", 0.0, 0.5, 0.4313], ["N", 0.1667, 0.8333, 0.4313], ["N", 0.0, 0.0, 0.4313], ["N", 0.1667, 0.3333, 0.4313], ["N", 0.3333, 0.6667, 0.4313], ["N", 0.3333, 0.1667, 0.4313], ["N", 0.5, 0.5, 0.4313], ["N", 0.6667, 0.8333, 0.4313], ["N", 0.5, 0.0, 0.4313], ["N", 0.6667, 0.3333, 0.4313], ["N", 0.8333, 0.6667, 0.4313], ["N", 0.8333, 0.1667, 0.4313], ["Ga", 0.0, 0.5, 0.3883], ["Ga", 0.1667, 0.8333, 0.3883], ["Ga", 0.0, 0.0, 0.3883], ["Ga", 0.1667, 0.3333, 0.3883], ["Ga", 0.3333, 0.6667, 0.3883], ["Ga", 0.3333, 0.1667, 0.3883], ["Ga", 0.5, 0.5, 0.3883], ["Ga", 0.6667, 0.8333, 0.3883], ["Ga", 0.5, 0.0, 0.3883], ["Ga", 0.6667, 0.3333, 0.3883], ["Ga", 0.8333, 0.6667, 0.3883], ["Ga", 0.8333, 0.1667, 0.3883], ["N", 0.1667, 0.6667, 0.3742], ["N", 0.3333, 1.0, 0.3742], ["N", 0.1667, 0.1667, 0.3742], ["N", 0.3333, 0.5, 0.3742], ["N", 0.5, 0.8333, 0.3742], ["N", 0.5, 0.3333, 0.3742], ["N", 0.6667, 0.6667, 0.3742], ["N", 0.8333, 1.0, 0.3742], ["N", 0.6667, 0.1667, 0.3742], ["N", 0.8333, 0.5, 0.3742], ["N", 0.0, 0.8333, 0.3742], ["N", 1.0, 0.3333, 0.3742], ["H", 0.3333, 1.0, 0.3518], ["H", 0.1667, 0.1667, 0.3518], ["H", 0.3333, 0.5, 0.3518], ["H", 0.5, 0.8333, 0.3518], ["H", 0.6667, 0.6667, 0.3518], ["H", 0.6667, 0.1667, 0.3518], ["H", 0.8333, 0.5, 0.3518], ["H", 0.0, 0.8333, 0.3518], ["H", 1.0, 0.3333, 0.3518], ["Ga", 0.9988, 0.4987, 0.9973], ["Ga", 0.1662, 0.8323, 0.0002], ["Ga", 0.9994, 0.9996, 0.0027], ["Ga", 0.1657, 0.3338, 0.0017], ["Ga", 0.3339, 0.6687, 0.0005], ["Ga", 0.3349, 0.1689, 0.9993], ["Ga", 0.4954, 0.5051, 0.9985], ["Ga", 0.6657, 0.8346, 0.001], ["Ga", 0.5025, 0.9995, 0.9985], ["Ga", 0.6685, 0.3351, 0.9979], ["Ga", 0.8354, 0.6639, 0.9982], ["Ga", 0.833, 0.1676, 0.9996], ["N", 0.1651, 0.6653, 0.0133], ["N", 0.336, 0.0019, 0.013], ["N", 0.1688, 0.1674, 0.0145], ["N", 0.3316, 0.5016, 0.0148], ["N", 0.5, 0.8342, 0.0147], ["N", 0.501, 0.3376, 0.0121], ["N", 0.668, 0.6664, 0.0127], ["N", 0.8324, 0.0011, 0.0145], ["N", 0.6662, 0.1683, 0.0132], ["N", 0.8333, 0.4992, 0.0132], ["N", 0.9982, 0.8306, 0.0143], ["N", 0.9984, 0.3342, 0.014], ["Ga", 0.1659, 0.6658, 0.0565], ["Ga", 0.3342, 0.0004, 0.0564], ["Ga", 0.1677, 0.1671, 0.0574], ["Ga", 0.3336, 0.5005, 0.0573], ["Ga", 0.4998, 0.8338, 0.0572], ["Ga", 0.5006, 0.3343, 0.056], ["Ga", 0.6672, 0.6662, 0.0563], ["Ga", 0.8328, 0.0006, 0.0573], ["Ga", 0.6664, 0.167, 0.0563], ["Ga", 0.8335, 0.4998, 0.0562], ["Ga", 0.9993, 0.832, 0.0571], ["Ga", 0.9993, 0.3339, 0.0567], ["N", 0.0, 0.5, 0.0711], ["N", 0.1667, 0.8333, 0.0711], ["N", 0.0, 0.0, 0.0711], ["N", 0.1667, 0.3333, 0.0711], ["N", 0.3333, 0.6667, 0.0711], ["N", 0.3333, 0.1667, 0.0711], ["N", 0.5, 0.5, 0.0711], ["N", 0.6667, 0.8333, 0.0711], ["N", 0.5, 0.0, 0.0711], ["N", 0.6667, 0.3333, 0.0711], ["N", 0.8333, 0.6667, 0.0711], ["N", 0.8333, 0.1667, 0.0711], ["Ga", 0.0, 0.5, 0.1141], ["Ga", 0.1667, 0.8333, 0.1141], ["Ga", 0.0, 0.0, 0.1141], ["Ga", 0.1667, 0.3333, 0.1141], ["Ga", 0.3333, 0.6667, 0.1141], ["Ga", 0.3333, 0.1667, 0.1141], ["Ga", 0.5, 0.5, 0.1141], ["Ga", 0.6667, 0.8333, 0.1141], ["Ga", 0.5, 0.0, 0.1141], ["Ga", 0.6667, 0.3333, 0.1141], ["Ga", 0.8333, 0.6667, 0.1141], ["Ga", 0.8333, 0.1667, 0.1141], ["N", 0.1667, 0.6667, 0.1282], ["N", 0.3333, 1.0, 0.1282], ["N", 0.1667, 0.1667, 0.1282], ["N", 0.3333, 0.5, 0.1282], ["N", 0.5, 0.8333, 0.1282], ["N", 0.5, 0.3333, 0.1282], ["N", 0.6667, 0.6667, 0.1282], ["N", 0.8333, 1.0, 0.1282], ["N", 0.6667, 0.1667, 0.1282], ["N", 0.8333, 0.5, 0.1282], ["N", 0.0, 0.8333, 0.1282], ["N", 1.0, 0.3333, 0.1282], ["Ga", 0.1667, 0.6667, 0.1712], ["Ga", 0.3333, 1.0, 0.1712], ["Ga", 0.1667, 0.1667, 0.1712], ["Ga", 0.3333, 0.5, 0.1712], ["Ga", 0.5, 0.8333, 0.1712], ["Ga", 0.5, 0.3333, 0.1712], ["Ga", 0.6667, 0.6667, 0.1712], ["Ga", 0.8333, 1.0, 0.1712], ["Ga", 0.6667, 0.1667, 0.1712], ["Ga", 0.8333, 0.5, 0.1712], ["Ga", 0.0, 0.8333, 0.1712], ["Ga", 1.0, 0.3333, 0.1712], ["N", 0.0, 0.5, 0.1853], ["N", 0.1667, 0.8333, 0.1853], ["N", 0.0, 0.0, 0.1853], ["N", 0.1667, 0.3333, 0.1853], ["N", 0.3333, 0.6667, 0.1853], ["N", 0.3333, 0.1667, 0.1853], ["N", 0.5, 0.5, 0.1853], ["N", 0.6667, 0.8333, 0.1853], ["N", 0.5, 0.0, 0.1853], ["N", 0.6667, 0.3333, 0.1853], ["N", 0.8333, 0.6667, 0.1853], ["N", 0.8333, 0.1667, 0.1853], ["Ga", 0.0, 0.5, 0.2283], ["Ga", 0.1667, 0.8333, 0.2283], ["Ga", 0.0, 0.0, 0.2283], ["Ga", 0.1667, 0.3333, 0.2283], ["Ga", 0.3333, 0.6667, 0.2283], ["Ga", 0.3333, 0.1667, 0.2283], ["Ga", 0.5, 0.5, 0.2283], ["Ga", 0.6667, 0.8333, 0.2283], ["Ga", 0.5, 0.0, 0.2283], ["Ga", 0.6667, 0.3333, 0.2283], ["Ga", 0.8333, 0.6667, 0.2283], ["Ga", 0.8333, 0.1667, 0.2283], ["N", 0.1667, 0.6667, 0.2423], ["N", 0.3333, 1.0, 0.2423], ["N", 0.1667, 0.1667, 0.2423], ["N", 0.3333, 0.5, 0.2423], ["N", 0.5, 0.8333, 0.2423], ["N", 0.5, 0.3333, 0.2423], ["N", 0.6667, 0.6667, 0.2423], ["N", 0.8333, 1.0, 0.2423], ["N", 0.6667, 0.1667, 0.2423], ["N", 0.8333, 0.5, 0.2423], ["N", 0.0, 0.8333, 0.2423], ["N", 1.0, 0.3333, 0.2423], ["H", 0.3333, 1.0, 0.2648], ["H", 0.1667, 0.1667, 0.2648], ["H", 0.3333, 0.5, 0.2648], ["H", 0.5, 0.8333, 0.2648], ["H", 0.6667, 0.6667, 0.2648], ["H", 0.6667, 0.1667, 0.2648], ["H", 0.8333, 0.5, 0.2648], ["H", 0.0, 0.8333, 0.2648], ["H", 1.0, 0.3333, 0.2648], ["Ho", 0.8512, 0.836, 0.7409], ["O", 0.1827, 0.9868, 0.8168], ["O", 0.8392, 0.1364, 0.8964], ["O", 0.4991, 0.5005, 0.6592], ["Hf", 0.2186, 0.0025, 0.746], ["Ho", 0.0188, 0.1244, 0.8066], ["O", 0.251, 0.9948, 0.8998], ["O", 0.5241, 0.9896, 0.9583], ["Ho", 0.2384, 0.3594, 0.7598], ["O", 0.3311, 0.1629, 0.6593], ["O", 0.0099, 0.9859, 0.9098], ["O", 0.7328, 0.5527, 0.9012], ["O", 0.9183, 0.5452, 0.7828], ["O", 0.5529, 0.2508, 0.8997], ["Hf", 0.4306, 0.0676, 0.8772], ["O", 0.4893, 0.4143, 0.7674], ["O", 0.3359, 0.6737, 0.6587], ["O", 0.3533, 0.0008, 0.7112], ["O", 0.6385, 0.1378, 0.7087], ["Ho", 0.9978, 0.1764, 0.9329], ["O", 0.1606, 0.3357, 0.9613], ["O", 0.3407, 0.378, 0.9071], ["O", 0.1729, 0.3265, 0.6582], ["O", 0.0498, 0.8363, 0.7627], ["O", 0.1575, 0.4778, 0.8514], ["O", 0.3963, 0.085, 0.7741], ["O", 0.3689, 0.5292, 0.7215], ["Hf", 0.358, 0.1974, 0.8061], ["O", 0.6307, 0.3737, 0.7122], ["Hf", 0.4996, 0.1959, 0.6877], ["Ho", 0.2126, 0.6833, 0.8731], ["O", 0.7928, 0.5629, 0.8367], ["O", 0.0296, 0.0246, 0.657], ["O", 0.464, 0.5057, 0.958], ["Ho", 0.6649, 0.9627, 0.8682], ["O", 0.2142, 0.674, 0.7105], ["O", 0.03, 0.2905, 0.7803], ["Hf", 0.1716, 0.9976, 0.939], ["O", 0.7659, 0.7104, 0.7847], ["O", 0.6022, 0.7739, 0.8416], ["O", 0.8277, 0.1645, 0.6575], ["O", 0.6634, 0.3317, 0.9568], ["O", 0.4927, 0.8417, 0.7067], ["Ho", 0.8245, 0.4793, 0.6845], ["Hf", 0.3651, 0.6962, 0.7431], ["Hf", 0.1744, 0.18, 0.6852], ["O", 0.666, 0.8129, 0.9021], ["O", 0.998, 0.4923, 0.6575], ["Hf", 0.3327, 0.8384, 0.6819], ["O", 0.3582, 0.6658, 0.9047], ["O", 0.9543, 0.4265, 0.7184], ["O", 0.5396, 0.4578, 0.8579], ["O", 0.8412, 0.6609, 0.9565], ["O", 0.3574, 0.2575, 0.7116], ["O", 0.3681, 0.8882, 0.8548], ["Ho", 0.6809, 0.8616, 0.7992], ["O", 0.3294, 0.1699, 0.9572], ["Ho", 0.8956, 0.2159, 0.7392], ["Ho", 0.7002, 0.4897, 0.7916], ["Ho", 0.0443, 0.638, 0.7432], ["O", 0.8061, 0.0085, 0.7156], ["Ho", 0.7042, 0.6802, 0.864], ["O", 0.625, 0.1559, 0.8562], ["O", 0.6675, 0.8548, 0.6566], ["O", 0.6467, 0.312, 0.6572], ["O", 0.5835, 0.2891, 0.8149], ["O", 0.3462, 0.1711, 0.8524], ["O", 0.8011, 0.0667, 0.8266], ["O", 0.1614, 0.8459, 0.9601], ["O", 0.108, 0.2774, 0.7169], ["Ho", 0.9722, 0.7612, 0.8105], ["Hf", 0.7012, 0.1752, 0.8131], ["O", 0.2753, 0.3203, 0.8114], ["Ho", 0.3173, 0.8851, 0.8076], ["Hf", 0.6937, 0.0204, 0.683], ["Ho", 0.0007, 0.8308, 0.6759], ["O", 0.8346, 0.6499, 0.6559], ["O", 0.5447, 0.8163, 0.7619], ["Hf", 0.518, 0.4554, 0.7254], ["O", 0.5335, 0.9803, 0.9035], ["O", 0.1323, 0.6985, 0.8245], ["Hf", 0.9706, 0.3106, 0.8724], ["O", 0.9287, 0.6834, 0.7126], ["O", 0.3515, 0.6743, 0.9599], ["Ho", 0.8167, 0.819, 0.9341], ["O", 0.9136, 0.8612, 0.845], ["O", 0.877, 0.3433, 0.8348], ["O", 0.0527, 0.6794, 0.8998], ["O", 0.5457, 0.9806, 0.8032], ["Ho", 0.061, 0.4861, 0.8074], ["O", 0.1777, 0.8313, 0.6567], ["O", 0.8399, 0.384, 0.8945], ["Ho", 0.5337, 0.0185, 0.7501], ["Ho", 0.5062, 0.3666, 0.9325], ["Ho", 0.1319, 0.4637, 0.6877], ["Hf", 0.903, 0.5523, 0.9253], ["Ho", 0.5296, 0.6747, 0.6818], ["O", 0.1984, 0.1456, 0.77], ["Ho", 0.3114, 0.3824, 0.859], ["O", 0.0781, 0.1965, 0.8578], ["O", 0.2912, 0.8259, 0.7588], ["O", 0.6631, 0.8331, 0.9601], ["Ho", 0.1059, 0.0144, 0.8663], ["O", 0.9862, 0.499, 0.9573], ["O", 0.0022, 0.0015, 0.9619], ["Hf", 0.5071, 0.8235, 0.9334], ["O", 0.6573, 0.6583, 0.7182], ["O", 0.2285, 0.5556, 0.7714], ["O", 0.0974, 0.3826, 0.9078], ["O", 0.8781, 0.9895, 0.7742], ["Hf", 0.6846, 0.3888, 0.8645], ["O", 0.7281, 0.1941, 0.7692], ["O", 0.4959, 0.0033, 0.6588], ["Hf", 0.2848, 0.4903, 0.9329], ["O", 0.0865, 0.995, 0.7128], ["O", 0.8346, 0.1648, 0.9589], ["Ho", 0.6862, 0.1783, 0.9291]]}, "definitions": "The barrier for holes is the channel's valence edge less the insulator's, and that for electrons is the insulator's conduction edge less the channel's. By our own rule, the glass's valence edge passes over one filled level for every 20 anions, which in oxides usually puts it 0.2 to 0.7 eV under the highest, and with nitrogen can put it further. Its conduction edge passes over up to as many empty levels that are spread over fewer than ten atoms.", "run_times": ["r²SCAN and HSE06 on the channel's crystal in our DFT code (4 atoms): 11 s on 16 vCPUs (Intel Xeon).", "melt, quench and vibrations of the glass with PET-MAD, 6 runs (100 atoms): 1,640 to 2,567 s each on 4 vCPUs (AMD EPYC).", "r²SCAN relaxation of the glass in our DFT code, 6 runs (100 atoms): 196 to 1,130 s each on 16 vCPUs (Intel Xeon).", "levels of the glass in our DFT code, once with HSE06 and twice with dielectric-dependent PBE0, 6 runs (100 atoms): 489 to 712 s each on 16 vCPUs (AMD EPYC, Intel Xeon).", "melt and quench of the insulator on the channel with PET-MAD, 10 runs (285 atoms): 786 to 1,831 s each on 16 vCPUs (AMD EPYC, Intel Xeon).", "r²SCAN relaxation of the stack in our DFT code, 10 runs (375 atoms): 547 to 1,899 s each on 16 vCPUs (AMD EPYC, Intel Xeon)."]}